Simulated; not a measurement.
{"fragment": "MoBr4", "formula": "MoBr4", "covered_by": "Zn*, 16 in the cell, or 14.3 a nm²", "face": "Mo(110)", "about": "Part of a network of reactions for the thermal atomic layer deposition of Mo on itself. The slab was cut from the crystal at rev-vdW-DF2's lattice (a = 3.149 Å), and is 6.7 Å thick, with its lowest 50% of atoms held. In rev-vdW-DF2's tests of this slab with Cl, CO and an adatom, a finer k-mesh than the energies' moved an energy of adsorption by up to 0.03 eV (1.5%), a wider cell (where the site was the same) by 0.02 eV (0.8%), and more held layers by 0.02 eV (0.9%), where the percentages are of those energies' mean size. ", "method": "Plane-wave PAW DFT in our DFT code. rev-vdW-DF2 made the structures and vibrations, from starts that learned potentials proposed, and r²SCAN+rVV10, optB88-vdW and RPBE are single points on those structures. optB88-vdW is close kin to rev-vdW-DF2, so their agreement shows little. RPBE has no dispersion, so it binds large fragments too weakly, to the slab and to each other. A star marks what is adsorbed. Energies are electronic, with no zero-point energy unless they say so. PET-MAD ran with D3 dispersion. The slab is Mo64, with its lowest 32 atoms held, in a cell of 1.12 nm² by 25 Å, with a dipole correction. Its k-mesh is 2×2 shifted for structures and 3×3 for energies, which are extrapolated from a Gaussian smearing of 0.2 eV. Each energy had a search for lower electronic states. rev-vdW-DF2's also tested for a magnet, and the other methods have spin only where it found one. In a bond or a structure the slab's atoms are marked (s) and the layer's (l), and z is from the slab's highest atom under the layer alone. Atoms count as bonded within 1.22 times the sum of their covalent radii plus 0.1 Å, and hollows of different stacking aren't told apart. Wavenumbers are with the slab held still, so by the reduced mass the stretch of a bond to one of its atoms is too low, by up to about half where that atom is much the lighter. The layer is held still too, so the stretch of a heavy atom's bond to one of its light atoms can be several times too low. The layer serves as the surface. Its atoms stay near their places in the lowest arrangement found in which all touch the slab, and none of the slab's moves by over about 1.8 Å. Each energy is taken against that layer alone. Whatever the equation names is added to the whole layer. Whether such a layer would form, or last at a process's temperature, isn't tested here.", "the_layer_alone_in_rev-vdW-DF2": {"copies_by_their_bonds": {"Zn to 4 Mo": 16}, "contacts_of_bonding_length_between_copies": {"Zn–Zn": 32}}, "known_errors": ["Against 9 binding energies of H, O and small molecules on Ru, Rh and Ir, derived from measurements, the mean absolute error was 0.33 eV (29% of the mean size) in rev-vdW-DF2, 0.49 (43%) in r²SCAN+rVV10, 0.33 (29%) in optB88-vdW and 0.29 (25%) in RPBE. In rev-vdW-DF2, all of them were too strong. RPBE's error is mostly that of NH₃ and two alkanes, which it binds too weakly or not at all. In rev-vdW-DF2, 7 differences between them of over 0.2 eV (0.61 on average) were 25% off, and 100% had the right sign. So rev-vdW-DF2 missed our pass mark (0.2 eV and 25%, with differences under 50% off and 85% right in sign). Trends between faces are barely tested. No measured case had a halogen, a precursor or a large ligand, or was on Mo or a compound.", "In all 26 whole reactions that were checked against tabulated enthalpies (of metal halides, carbonyls and RuO₄), all four methods put the way from the gaseous precursor to the film too far uphill, by a mean 1.6 to 1.9 eV a molecule (47% to 57% of the mean size). Their spread doesn't show this error, and how it's shared among the steps is unknown.", "That check is of clean faces. Among spectators only two values were checked, water's binding among O on Ru and CO's barrier to burning among O on Rh (with 0.44 of a layer, against the measured 0.5), and the mean absolute error was 0.18 eV (20% of the mean size) in rev-vdW-DF2, 0.33 (37%) in r²SCAN+rVV10, 0.18 (21%) in optB88-vdW and 0.27 (30%) in RPBE. These are too few for a pass.", "A lower arrangement may exist. A fragment that is no step's reactant has seldom had such a start.", "Of 161 random states and tops on covered faces, a search twice as long from another seed found one lower by over 0.1 eV for 29 (18%), by 1.12 eV at most, and only a higher one for 25. It found one for 1 of the 2 that had none.", "In 14 random cases with no spin in the narrower cells, VASP's r²SCAN+rVV10 gave the saddles' heights over their two ends within 0.008 eV of this program's on average (1.0% of their mean size), and 0.04 eV at worst."], "search": "The learned potential PET-MAD relaxed 112 starts, and then 96 changes to the lowest. The starts brought the free molecule down onto the layer, and as that could bond its centre to the surface, 72 more were docked. Another learned potential relaxed the lowest again, with more starts. DFT relaxed 5 of the proposed structures.", "reaction": "MoBr4(g) → MoBr4*", "its_energy_eV": {"covered": {"rev-vdW-DF2": -2.35, "r²SCAN+rVV10": -3.15, "optB88-vdW": -2.49, "RPBE": -0.77, "range": "2.38 eV, 109% of their mean size (0.80 eV without RPBE)", "signs": "agree"}, "clean": {"rev-vdW-DF2": -6.38, "r²SCAN+rVV10": -6.63, "optB88-vdW": -6.23, "RPBE": -4.08}}, "rise_from_the_clean_face_eV": {"rev-vdW-DF2": 4.03, "r²SCAN+rVV10": 3.48, "optB88-vdW": 3.74, "RPBE": 3.31, "range": "0.72 eV, 20% of their mean size (0.55 eV without RPBE)", "signs": "agree"}, "in_rev-vdW-DF2": {"bonded": "Mo to 1 Zn; Br to 1 Zn (×4)", "bonded_on_the_clean_face": "Mo to 3 Mo; Br to 3 Mo (×3); Br to 2 Mo", "bonds_to_the_slab_Å": {"Mo1–Zn(l)": [2.56], "Br2–Zn(l)": [2.58], "Br3–Zn(l)": [2.58], "Br4–Zn(l)": [2.58], "Br5–Zn(l)": [2.58]}, "own_bonds_Å": {"Mo1–Br2": 2.59, "Mo1–Br3": 2.59, "Mo1–Br4": 2.59, "Mo1–Br5": 2.59}, "bader_charge_e": -1.06, "bader_charges_e": {"Mo1": 0.99, "Br2": -0.51, "Br3": -0.51, "Br4": -0.51, "Br5": -0.51}, "work_function_eV": {"the_layer_alone": 4.59, "with_it": 4.92}, "moment_of_the_cell_μB": 2.82, "wavenumbers_cm-1": "11 14 24 74 78 83 96 98 98 107 133 148 160 210 212", "structure_Å": "Mo1 0.00 0.00 4.67; Br2 2.55 0.44 4.78; Br3 -0.48 2.54 4.79; Br4 0.48 -2.54 4.79; Br5 -2.55 -0.44 4.78; Zn(l) 0.00 0.00 2.11; Zn(l) 2.71 0.02 2.24; Zn(l) -0.88 2.56 2.24; Zn(l) 0.88 -2.56 2.24; Zn(l) -2.70 -0.02 2.24"}, "doubts": ["Some of these results are doubtful; see the notes after them."], "notes_on_the_results": {"doubts": ["In rev-vdW-DF2 4 of 6 starts of MoBr4* on the clean face didn't stay as they were. The lowest of those became Mo* + 4 Br*, 1.16 eV below the given state, which may be short-lived.", "On PET-MAD 110 of 112 starts of MoBr4* on the clean face broke up, so it may split as it lands. Its state is only the lowest that stayed whole."]}, "run_times": ["a search for a fragment's layers with the learned potential PET-MAD (89 atoms): 1,170 s on 16 vCPUs (AMD EPYC).", "anneals by molecular dynamics, and relaxations with a learned potential, and not DFT (80 atoms): 114 s on one shared H100.", "relaxations with a learned potential, and not DFT, 2 runs (80 to 85 atoms): 1 to 12 s each on one shared H100.", "rev-vdW-DF2 relaxation of a slab in our DFT code, 6 runs (80 to 85 atoms): 41 to 388 s each on 16 vCPUs (AMD EPYC).", "rev-vdW-DF2 single point on a slab in our DFT code, with a search for lower electronic states, 5 runs (80 to 85 atoms): 25 to 451 s each on 16 vCPUs (AMD EPYC).", "a search for a fragment's poses with the learned potential PET-MAD (85 atoms): 567 s on 16 vCPUs (AMD EPYC).", "r²SCAN+rVV10 single point on a slab in our DFT code, with a search for lower electronic states, 2 runs (80 to 85 atoms): 216 to 568 s each on 16 vCPUs (AMD EPYC).", "optB88-vdW single point on a slab in our DFT code, with a search for lower electronic states, 2 runs (80 to 85 atoms): 76 to 330 s each on 16 vCPUs (AMD EPYC).", "RPBE single point on a slab in our DFT code, with a search for lower electronic states, 2 runs (80 to 85 atoms): 56 to 306 s each on 16 vCPUs (AMD EPYC).", "rev-vdW-DF2 force constants of an adsorbate by finite differences in our DFT code (85 atoms): 1,045 s on 16 vCPUs (AMD EPYC)."]}